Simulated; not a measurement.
{"formula": "CaAg8Ga4", "space_group": "I4/mmm", "property": "plasma frequency and Fermi velocity", "method": {"name": "r²SCAN", "program": "The DFT code and BoltzTraP2 26.3.1", "known_error": "In our tests on 28 metals, its plasma frequencies missed the measured ones by 13% in the median and were mostly too high, most of all in the magnets Fe and FeSn, at 1.7 and 2.6 times the measured."}, "notes": ["BoltzTraP2 interpolated the bands from 714 irreducible k-points. The sums over the Fermi surface are at 300 K, without spin–orbit coupling. The plasma frequency is Drude's, unscreened. All electrons are taken to have one mean free path λ, which isn't calculated. Correlations that make electrons heavier are left out."], "structure": {"cell": {"a": 9.356, "c": 5.296}, "sites": [["Ca", "2a", 0, 0, 0], ["Ag", "8i", 0.3485, 0, 0], ["Ag", "8j", 0.2824, 0.5, 0], ["Ga", "8f", 0.25, 0.25, 0.25]], "relaxed_in": "r²SCAN", "starting_structure": "a calculated one from the Alexandria database"}, "values": {"plasma_frequency_eV": 5.22, "rms_fermi_velocity_1e5_m_per_s": 8.47, "resistivity_times_mean_free_path_1e-16_ohm_m2": 16.6, "lowest_plasma_frequency_eV": 4.71, "highest_plasma_frequency_eV": 6.12, "resistivity_times_mean_free_path_along_best_axis_1e-16_ohm_m2": 12.2, "resistivity_times_mean_free_path_along_worst_axis_1e-16_ohm_m2": 20.1}, "ground_state": {"method": "r²SCAN", "program": "dft", "energy_above_hull_meV_per_atom": 31, "magnetic_order": "none"}, "notes_on_the_results": {"notes": ["The plasma frequency is 4.71 eV in the ab plane and 6.12 along c, with a root mean square of 5.22. On their own k-mesh, these sums have 0.26 states per eV and atom at the Fermi level.", "The resistivity times λ is 20.1 × 10⁻¹⁶ Ω m² in the ab plane and 12.2 along c, with a harmonic mean of 16.6."]}, "run_times": {"this_property": ["r²SCAN single point with band energies (13 atoms, 180 k-points, bands at 42 k-points): 24 s on 4 vCPUs (AMD EPYC).", "r²SCAN single point with band energies, 6 runs (13 atoms, 180 k-points): from 16 s (bands at 110 k-points) to 41 s (bands at 714 k-points) on 16 vCPUs (AMD EPYC), summing to 3.0 min.", "BoltzTraP2, band interpolation and Boltzmann transport, 4 runs (13 atoms): from 8 s (7 bands, 42 irreducible k-points) to 14 s (8 bands, 714 irreducible k-points) on 4 vCPUs (Intel Xeon), summing to 43 s.", "Together these used 53 vCPU-minutes."]}}